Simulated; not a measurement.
{"formula": "Y2NpN4", "space_group": "Pbam", "property": "refractive index and optical absorption", "method": {"name": "r²SCAN by independent particles, moved to HSE06's gap, without excitons, local fields, phonons or spin–orbit coupling", "program": "dft", "known_error": "We have no test on magnets, and in our tests on 54 other crystals with direct gaps over 1.2 eV, it missed the refractive index measured below the gap by 3% on average."}, "notes": ["Spin–orbit coupling, which is left out, splits a partly filled f shell, and may change the gap and this spectrum markedly.", "The onsets share the error of HSE06's gap. We have no test on such magnets, and in our tests on four magnetic dioxides of actinides HSE06 missed the measured gap by 0.3 eV on average.", "The remaining notes are on the crystal's structure and ground state.", "A partly filled 5f shell has several states in r²SCAN, and a calculation can end in one that is up to 0.1 eV per atom above the lowest, with another gap and another ranking of the magnetic orders.", "The ground state's moments on neptunium are the spins alone, without the orbital moments that spin–orbit coupling brings. The real moments on neptunium, and their order, may be quite different, or they may vanish.", "r²SCAN puts the filled 5f levels of neptunium too high and the empty ones too low, so the real gap may be much wider than r²SCAN's.", "With spin–orbit coupling a gap in r²SCAN is usually too narrow, so it needn't be nearer the real one than the gap without.", "r²SCAN can choose the wrong magnetic order, or give one to a crystal that really has none."], "caution": "Some of these results are doubtful; see the notes after them.", "values": {"refractive_index_at_long_wavelengths": 2.69, "electronic_permittivity": 7.26, "refractive_index_at_589_nm": 2.85, "refractive_index_at_589_nm_by_polarisation": {"along a": 2.82, "along b": 2.89, "along c": 2.85}, "birefringence_at_long_wavelengths": 0.069, "birefringence_at_589_nm": 0.061, "abbe_number": null, "onset_of_direct_absorption_at_1_per_μm_eV": 2.89, "onset_above_band_gap_eV": 0.71, "onset_of_direct_absorption_at_10_per_μm_eV": 3.5, "direct_absorption_at_589_nm_per_μm": 0, "efficiency_of_an_ideal_solar_cell_0.5_μm_thick_by_direct_absorption_percent": 5.2}, "structure": {"cell": {"a": 5.808, "b": 9.597, "c": 3.519}, "sites": [["Y", "4g", 0.0694, 0.3219, 0], ["Np", "2b", 0, 0, 0.5], ["N", "4g", 0.2307, 0.0473, 0], ["N", "4h", 0.1393, 0.807, 0.5]], "relaxed_in": "r²SCAN", "starting_structure": "a calculated one from the Alexandria database"}, "ground_state": {"method": "r²SCAN", "program": "dft", "energy_above_hull_meV_per_atom": 0, "magnetic_order": "antiferromagnetic"}, "notes_on_the_results": {"notes": ["Every transition is moved up by 1.45 eV, which makes the least direct gap 2.63 eV, as in HSE06. The band gap in HSE06 is 2.18 eV, and without phonons nothing is absorbed between the two.", "The transition across r²SCAN's least direct gap is forbidden or nearly so: its Kane energy 2|p|²/m is under 0.01 eV. The first transition at that point whose mean Kane energy is 1 eV or more lies 1.61 eV higher.", "Some polarisation reaches 1 per μm at 2.68 eV, and each has done so by 2.89 eV. But they don't all reach it at once until 3.08 eV. By axis, it is first reached at 2.76 eV along a, 2.68 eV along b and 2.89 eV along c.", "Up to 10 eV, the mean ε₂, smoothed by 0.1 eV, has a peak of 8.4 at 4.8 eV.", "The mean index rises by 0.1505 from 656 to 486 nm, for an Abbe number of 12.3, which doesn't count, since the crystal absorbs at or near those wavelengths.", "Sunlight (AM1.5G) offers 10.9 mA/cm² above the band gap of 2.18 eV, of which a film 500 nm thick on a mirror, with no reflection at its front, absorbs 3.0 by direct transitions. With only the radiative loss of a perfect absorber with that gap, a film's efficiency would be 5.2%. With so indirect a gap a real film also absorbs with a phonon's help, as silicon does, and could be far more efficient. That is as uncertain as the absorption near the edge.", "The shift exceeds the gap that it corrects, so the strength of the absorption near the edge is uncertain. Where that absorption is strong, the index is uncertain too, even at long wavelengths. In a magnet one shift for all transitions is crude, and those within an ion's own shell, which colour many such crystals, are missing. With Np, spin–orbit coupling could lower the edge by anything from almost nothing to about 1.2 eV, and no value from this spectrum is corrected for that. If p, d or f levels of Np form a band edge, spin–orbit coupling mixes them, which can brighten a weak or forbidden transition, though not one that parity forbids, and can shrink the spread between polarisations. r²SCAN misplaces the f levels of Np, so the transitions from or to them are unreliable."]}, "run_times": {"this_property": ["HSE06 single point with band energies, 2 runs (28 atoms, 24 k-points, bands at 7 k-points, spin-polarised): 10 to 11 min each on 16 vCPUs (AMD EPYC).", "PBEsol+U single point, 2 runs (28 atoms, 8 k-points, spin-polarised): 12 to 26 s each on 4 vCPUs.", "PBEsol+U search for the lowest filling of the orbitals (28 atoms, 8 k-points, spin-polarised, light settings): 25 s on 4 vCPUs (AMD EPYC).", "r²SCAN single point with independent-particle optics, 2 runs (28 atoms, 96 k-points, spin-polarised): 43 s (1 k-point for the optics, 124 empty bands) and 18 min (172 empty bands, k·p interpolation between the k-points) on 16 vCPUs (AMD EPYC).", "Together these used 11 vCPU-hours."]}}